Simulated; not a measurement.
{"formula": "Ti8Sn4ON3", "space_group": "P-3m1", "property": "Bader charges", "method": {"name": "r²SCAN, with Bader's analysis of the density", "program": "our DFT code", "known_error": "In our tests on over 100 crystals, our DFT code's and VASP's mean charges of an element differed by 0.01 e in the median, and by about 0.3 e at most, in perchlorates, where our DFT code's match a calculation with all the electrons."}, "notes": ["Sites are numbered by element in the order of the structure's list, and are given only where an element's atoms differ by 0.05 e or more.", "A Bader charge is not an oxidation state: in a salt it's usually smaller, and in an alloy it also counts how the atoms share the space.", "Our own script averages the atoms' charges, and gives any maximum of the density on a bond between two like atoms of a non-metal or metalloid to those atoms.", "Electrons between the atoms, as in an electride, count as an atom's unless the density has a maximum there.", "The values leave out spin–orbit coupling."], "structure": {"cell": {"a": 3.161, "c": 26.771}, "sites": [["Ti", "2d", "1/3", "2/3", 0.0402], ["Ti", "2d", "1/3", "2/3", 0.2105], ["Ti", "2d", "1/3", "2/3", 0.539], ["Ti", "2d", "1/3", "2/3", 0.7111], ["Sn", "2d", "1/3", "2/3", 0.3749], ["Sn", "2d", "1/3", "2/3", 0.8755], ["O", "1a", 0, 0, 0], ["N", "1b", 0, 0, 0.5], ["N", "2c", 0, 0, 0.2498]], "relaxed_in": "r²SCAN", "starting_structure": "a calculated one, made by putting other elements into a structure from the Materials Project or the Crystallography Open Database and relaxing it with the learned potential PET-OMat"}, "values": {"mean_charges_e": {"Ti": 1.4, "Sn": -0.94, "O": -1.55, "N": -1.96}, "charges_of_unlike_sites_e": {"Ti1": 1.27, "Ti2": 1.44, "Ti3": 1.44, "Ti4": 1.44}, "mean_basin_volumes_Å3": {"Ti": 10.2, "Sn": 25.7, "O": 10.5, "N": 12.2}}, "ground_state": {"method": "r²SCAN", "program": "our DFT code", "energy_above_hull_meV_per_atom": 56, "magnetic_order": "none"}, "run_times": {"this_property": ["Our DFT code, r²SCAN single point with Bader charges (16 atoms, 512 k-points): 16 s on 16 vCPUs (AMD EPYC)."]}}